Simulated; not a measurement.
{"formula": "Cu2TiSe3", "space_group": "C2/m", "property": "point defect", "of": {"defect": "Cu on Ti's site"}, "method": {"name": "r²SCAN supercell at one k-point, searched from several starting structures in PBEsol, corrected for its size, and set against HSE06's band edges", "program": "VASP 6.6.1, with our DFT code for the band edges and the permittivity, and pydefect 0.10.1 for the correction"}, "notes": ["Charges from −1 to −3 were calculated, in a supercell of 48 atoms whose images lie 10.1 Å apart. There, at one mean-value k-point, away from Γ, VASP relaxed eight defect structures with PBEsol, and then, with r²SCAN, the best at each charge that the defect held. A relaxation stops, often at its first step in the second functional, once it is predicted to gain under 4 meV more in the first or 8 meV in the second, and that gain is counted. One that runs out of steps may have up to 50 meV left. The size correction (after Kumagai and Oba) uses a static permittivity of 12 to 31 by axis, from our DFT code's perturbation theory with r²SCAN. That functional gives this crystal a direct gap of only 0.47 eV, so the permittivity is a rough one, from a coarse k-mesh that avoids the points of high symmetry.", "The remaining notes are on the crystal's structure and ground state.", "r²SCAN puts Cu's and Ag's filled d levels too high, so such a compound's gap is typically 0.6 to 1.1 eV too narrow, and can close."], "caution": "Some of these results are doubtful; see the notes after them.", "values": {"host_band_gap_eV": 0.84, "stable_charges": [0, -1, -2], "further_charges_may_be_stable": true, "transition_levels": [{"charges": "0/-1", "above_valence_band_eV": null, "below_conduction_band_eV": null}, {"charges": "-1/-2", "above_valence_band_eV": 0.69, "below_conduction_band_eV": 0.15}], "formation_energy_with_fermi_level_at_valence_band_top_eV": {"0": null, "-1": 1.5, "-2": 2.19}, "formation_energy_with_fermi_level_in_mid_gap_eV": 1.08, "growth_for_these_energies": {"favours_the_defect": "most", "chemical_potentials_from_elements_at_0_K_eV": {"Cu": -0.13, "Ti": -3.07}, "in_equilibrium_with": ["solid Cu₃TiSe₄ from OQMD"]}, "opposite_growth": {"chemical_potentials_from_elements_at_0_K_eV": {"Cu": 0.0, "Ti": -2.51}, "in_equilibrium_with": ["elemental Cu", "solid TiSe₂ from the Materials Project"], "adds_to_formation_energy_eV": 0.43}, "unpaired_electrons": {"-1": 0, "-2": 1}}, "structure": {"cell": {"a": 18.724, "b": 3.758, "c": 6.691, "beta": 95.09}, "sites": [["Cu", "4i", 0.0418, 0, 0.1635], ["Cu", "4i", 0.2898, 0, 0.5626], ["Ti", "4i", 0.3532, 0, 0.9427], ["Se", "4i", 0.0901, 0, 0.8431], ["Se", "4i", 0.2448, 0, 0.2107], ["Se", "4i", 0.4172, 0, 0.6409]], "relaxed_in": "r²SCAN", "starting_structure": "a calculated one, made by putting other elements into a structure from the Materials Project or the Crystallography Open Database and relaxing it with the learned potential PET-OMat"}, "ground_state": {"method": "r²SCAN", "program": "our DFT code", "energy_above_hull_meV_per_atom": 0, "magnetic_order": "none"}, "notes_on_the_results": {"notes": ["Aligned by the mean electrostatic potential, HSE06's valence-band top lies 0.35 eV below r²SCAN's, and its conduction-band bottom 0.16 eV above r²SCAN's, whose gap is 0.33 eV with the supercell's settings. Unless it is said below, a deep level stays put while those edges move, so its depth changes by that edge's shift.", "The level (0/−1) isn't settled: at a charge of 0, not every starting structure settled in the search for a distortion that traps its hole. It isn't known whether the defect can turn positive.", "At a charge of −2, with one unpaired electron and 73% of the atoms' spin on one Se, three Ti and four Cu, it has 3 Se at 2.40 to 2.47 Å and 3 Cu at 2.52 to 2.64 Å, where Ti had 6 Se at 2.44 to 2.83 Å and 3 Cu at 2.71 to 2.85 Å (of which 3 Se are now 3.18 to 3.43 Å away), and lies 0.7 Å off the site. At a charge of −1, it has 3 Se at 2.39 to 2.50 Å and 3 Cu at 2.51 to 2.64 Å, where Ti had 6 Se at 2.44 to 2.83 Å and 3 Cu at 2.71 to 2.85 Å (of which 3 Se are now 3.13 to 3.49 Å away), and lies 0.7 Å off the site.", "Where Cu has a partly filled d or f shell, its levels are less sure, since r²SCAN misplaces such a shell. That near the conduction-band bottom, and at so high a charge, (−1/−2) may not lie in the gap at all, given the error of the correction for the cell's size.", "These further numbers aren't settled. With a calculated band mass of 0.59 free-electron masses, a hydrogen-like model would bind the hole at a charge of 0 by roughly 0.026 eV.", "These numbers aren't settled, and are only for information. With the Fermi level at the valence-band top, the formation energy came out at 1.47 eV or less at a charge of 0 and 3.51 eV at −3. A bound isn't a run's energy, but that of the next charge with a weakly bound carrier added.", "The level (−1/−2) lies inside r²SCAN's own conduction band, and would leave the gap if it moved with that edge to HSE06's. Each charge's spin was chosen at a k-point that splits degenerate levels, and in PBEsol unless another came close there, so a higher one may be the true one. Only the nearest neighbours are listed, so longer bonds may be left out."], "on_the_method": {"known_error": "This sort of defect wasn't checked systematically, but donors' levels deeper than 0.1 eV were 0.4 eV from measured ones on average, and anion vacancies' 0.6 eV; formation energies were 0.5 eV off for Schottky and Frenkel pairs, nearly all in halides, and a like calculation of neutral oxygen vacancies was 0.8 eV off."}}, "run_times": {"this_property": ["Our DFT code, r²SCAN single point (12 atoms, 36 k-points): 9 s on 4 vCPUs (Intel Xeon).", "Our DFT code, HSE06 single point with band energies (12 atoms, 80 k-points, bands at 4 k-points): 4.3 min on 16 vCPUs (AMD EPYC).", "Our DFT code, HSE06 single point (12 atoms, 80 k-points): 3.1 min on 16 vCPUs (AMD EPYC).", "Our DFT code, r²SCAN single point with band energies (12 atoms, 135 k-points, bands at 4 k-points): 23 s on 4 vCPUs (Intel Xeon).", "Our DFT code, r²SCAN DFPT permittivity and Born charges with their ground state (12 atoms, 36 k-points): 3.6 min on 16 vCPUs (AMD EPYC).", "Our DFT code, r²SCAN DFPT Γ-point phonons with their ground state (12 atoms, 36 k-points): 16 min on 16 vCPUs (AMD EPYC).", "pydefect, finite-size charge corrections, 11 runs: 3 s each on 4 vCPUs (AMD EPYC), summing to 33 s.", "Its runs, timed or not, include those on the perfect crystal, and any on an element, but not those behind its hull of competing phases."]}}